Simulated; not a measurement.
{"material": "amorphous Hf₆₇Zr₃₃ oxide", "family": "optical oxide films and glasses", "design": {"base": "Hf", "second": "Zr", "second_percent": 33, "third": null, "third_percent": 0, "fourth": null, "fourth_percent": 0}, "nominal_atomic_percent": {"Hf": 22.33, "O": 66.67, "Zr": 11.0}, "method": "The learned potential PET-MAD-S 1.6 cooled 6 melts of about 100 atoms (starting temperature 4200 to 4500 K) at 92 to 290 K/ps, with its pressure corrected to DFT's, to 45% of their starting temperature, and then to 300 K in a few ps. r²SCAN+rVV10 then relaxed each glass's atoms and volume at 0 K. Springs kept the hot anions from pairing. So fast a quench leaves more disorder than a real glass has, and the composition may really crystallise or unmix. VASP then calculated the cells in r²SCAN+rVV10 at one k-point, without spin. A cell counts as relaxed if no force is over 0.15 eV/Å. A learned potential proposes how the ions follow a strain or a field, and directions in which it slides are pinned. That can leave one cell's modulus a fifth too high. The moduli are Voigt's averages, an upper bound. Neighbours are counted within 1.32 times the cation's usual distance to its three nearest anions, and their means are over the cations. The mean bond length averages each kind of bond's median. The formation energy is from the elements' crystals and molecules, whose runs had their own cutoff and k-meshes, with no correction. The electrons' responses are plain r²SCAN's. The spectrum is of independent electrons on a finer mesh, with the empty bands raised by HSE06's shift. Tauc's line is fitted where α is 30,000 to 200,000 per cm, and no gap is given where it ends well below the cells' lowest transitions. The index is at 633 nm, from ε∞ in a finite field, with that spectrum's dispersion.", "check_against_measurements": {"summary": "Against measurements on dense films and bulk glasses of oxides and oxynitrides, this method's mean error, and its root-mean-square error in a change, were: density 1% low and 5% (45 cases); Young's modulus 18% low and 21% (29 cases); index 1% high and 3% (34 cases); dielectric constant κ 3% low and 37% (76 cases); Tauc gap 13% low and 23% (31 cases, and 1 with no value). Over amorphous materials of all sorts, they were 1% high and 2% for 50 bond lengths, and 1% high and 13% for 53 coordination numbers. No formation energy or thermal conductivity was compared.", "properties": {"density": {"bar": "met", "least_change_taken_as_resolved": "12%"}, "Young's modulus": {"bar": "missed, with an error in a change of 21% (23% among films), against a bar of 11% and 64% for predicting no change", "least_change_taken_as_resolved": "26%"}, "refractive index": {"bar": "missed, with an error in a change of 4.1% among films, against a bar of 3.5% and 19% for predicting no change", "least_change_taken_as_resolved": "7%"}, "dielectric constant κ": {"bar": "missed, with an error in a change of 37% (45% among films), against a bar of 15% and 90% for predicting no change", "least_change_taken_as_resolved": "57%"}, "Tauc gap": {"bar": "missed, with an error in a change of 23%, against a bar of 9% and 39% for predicting no change", "least_change_taken_as_resolved": "26%"}, "mean bond length": {"bar": "missed, with an error in a change of 2.7% among films, against a bar of 2% and 22% for predicting no change", "least_change_taken_as_resolved": "4%"}, "mean coordination number": {"bar": "missed, with an error in a change of 13% (15% among films), against a bar of 10% and 69% for predicting no change", "least_change_taken_as_resolved": "17%"}}}, "known_limit": "In the comparison with measurements, five of nine films with much La or Zr had a calculated κ of 1.6 to 1.8 times the measured one, though two of LaLuO₃ had a third too little. So a rise in κ that comes from adding either may not be real.", "density_g_per_cm3": {"mean": 8.119, "standard_error": 0.077, "cells": 6}, "youngs_modulus_gpa": {"mean": 146.669, "standard_error": 3.563, "cells": 6}, "refractive_index": {"mean": 2.118, "standard_error": 0.013, "cells": 4}, "static_dielectric_constant": {"mean": 19.959, "standard_error": 0.832, "cells": 4}, "tauc_gap_ev": {"mean": 5.256, "standard_error": 0.105, "cells": 4}, "mean_coordination": {"mean": 6.42, "standard_error": 0.047, "cells": 6}, "mean_bond_length_angstrom": {"mean": 2.112, "standard_error": 0.002, "cells": 6}, "formation_energy_ev_per_atom": {"mean": -3.702, "standard_error": 0.005, "cells": 6}, "reuss_lower_bound_on_youngs_modulus_gpa": 134.193, "neighbours": {"Hf": {"O": {"number": 6.388, "median_distance_angstrom": 2.102}}, "O": {"Hf": {"number": 2.14, "median_distance_angstrom": 2.102}, "Zr": {"number": 1.07, "median_distance_angstrom": 2.131}}, "Zr": {"O": {"number": 6.485, "median_distance_angstrom": 2.131}}}, "spectrum": {"note": "Near and below the gap it includes the defect states that so fast a quench leaves.", "photon_energy_ev": [4.3, 4.8, 5.3, 5.8, 6.3, 6.8, 7.3, 7.8, 8.3], "epsilon_2": [0.0, 0.0, 0.04, 0.439, 1.455, 2.935, 4.311, 5.275, 5.686]}, "notes_on_the_results": {"remarks": ["3 of the 6 melts showed Bragg peaks at first, and ended amorphous only when cooled again, faster.", "HSE06's highest filled and lowest empty levels at Γ, which may be a defect's, lie 5.05, 5.05, 5.28, 5.07 eV apart in the cells. It puts the six levels on each side of the gap 1.13 eV further apart, on average, than r²SCAN does.", "Tauc's line is fitted to the cells' mean r²SCAN spectrum of independent electrons, raised by that much, where α is 30,000 to 200,000 cm⁻¹. α first reaches 10,000 cm⁻¹ at 5.45 eV and 100,000 cm⁻¹ at 6.10 eV.", "The cells' own indices are 2.150, 2.116, 2.121, 2.084, and those cells' mean density is 8.075 g/cm³."]}, "run_times": ["melt and quench on the learned potential PET-MAD-S 1.6 (with VASP's single points, to correct its pressure), 6 runs (99 to 102 atoms): 6,567 to 11,478 s each on 4 vCPUs (AMD EPYC).", "r²SCAN+rVV10 relaxation in VASP, 6 runs (99 to 102 atoms): 400 to 1,282 s each on 16 vCPUs (AMD EPYC, Intel Xeon).", "r²SCAN response to a field in VASP, 4 runs (99 to 102 atoms): 1,386 to 2,286 s each on 16 vCPUs (AMD EPYC).", "r²SCAN+rVV10 force constants in VASP, 4 runs (99 to 102 atoms): 801 to 1,277 s each on 16 vCPUs (AMD EPYC).", "r²SCAN+rVV10 elastic constants in VASP, 6 runs (99 to 102 atoms): 949 to 1,501 s each on 16 vCPUs (AMD EPYC, Intel Xeon).", "HSE06 levels in VASP, 4 runs (99 to 102 atoms): 182 to 296 s each on 16 vCPUs (AMD EPYC, Intel Xeon).", "r²SCAN optical spectrum in VASP, 4 runs (99 to 102 atoms): 614 to 939 s each on 16 vCPUs (AMD EPYC)."]}